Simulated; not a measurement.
{"formula": "Rb3NaCu2P2", "space_group": "Pm", "property": "spin–orbit splittings at the band edges", "method": {"name": "r²SCAN with spin–orbit coupling", "program": "dft", "known_error": "In our tests on 11 semiconductors with no atom heavier than tellurium, r²SCAN's split-off energies were typically 5% under the measured ones (in Carrier and Wei, arXiv:cond-mat/0403409), while its gaps are usually too narrow, and its spin splittings have had only one test against measurement (Sakano et al., arXiv:1205.3005)."}, "notes": ["The bands, and so the gap, were made self-consistent with spin–orbit coupling, with no atom moved.", "Coordinates of k are in the reciprocal axes of the conventional cell.", "The remaining notes are on the crystal's structure and ground state.", "The gap in r²SCAN+rVV10 is typically 20 to 30% too narrow, by our tests."], "values": {"r²SCAN_gap_without_the_coupling_eV": 1.17, "r²SCAN_gap_with_the_coupling_eV": 1.16, "valence_top_at": "near k = (0.5, 0.04, −0.5)", "conduction_bottom_at": "Γ", "valence_spin_splitting_meV": 4, "valence_spin_splitting_coefficient_α_eV_Å": "under 0.05", "conduction_spin_splitting_meV": 0, "conduction_spin_splitting_coefficient_α_eV_Å": 0.07}, "structure": {"cell": {"a": 6.143, "b": 5.591, "c": 6.44, "beta": 105.22}, "sites": [["Rb", "1a", 0, 0, 0], ["Rb", "1a", 0.3583, 0, 0.6818], ["Rb", "1b", 0.0974, 0.5, 0.3683], ["Na", "1b", 0.7094, 0.5, 0.6546], ["Cu", "2c", 0.5647, 0.2406, 0.2073], ["P", "1a", 0.7828, 0, 0.4509], ["P", "1b", 0.3907, 0.5, 0.9592]], "relaxed_in": "r²SCAN+rVV10", "starting_structure": "a calculated one from the Open Quantum Materials Database"}, "ground_state": {"method": "r²SCAN+rVV10", "program": "dft", "energy_above_hull_meV_per_atom": 33, "magnetic_order": "none"}, "notes_on_the_results": {"notes": ["Without the coupling, neither edge is a threefold level that lies clear of the other bands, so no split-off energy is given.", "Spins at the valence edge: the band's two branches lie 3.9 meV apart. The edge lies 0.047 Å⁻¹ from the zone-boundary point k = (0.5, 0, −0.5), where time reversal makes them meet, and under 1 meV higher than the band there. Near that point they have no splitting that is linear in k, or one with a coefficient under 0.05 eV Å. The fit gives about 0.045, which is too small to be resolved here.", "Spins at the conduction edge: the band's two branches lie within 1 meV of each other. Near Γ they part by 2αk, with a linear coefficient α of 0.07 eV Å along [0 1 0], under 0.05 along [2 0 3], and next to nothing at right angles to both. The spins keep mostly to one axis, roughly along [3 0 −1]. Their component along it makes up 91% of their squared length, with each direction of k weighted by its splitting squared. Rashba's pattern makes up 54% of the spins' squared length, with the same weights."]}, "run_times": {"this_property": ["r²SCAN single point, 2 runs (8 atoms): 14 s (40 k-points) and 28 s (180 k-points) on 4 vCPUs (Intel Xeon).", "r²SCAN single point with band energies, 2 runs (8 atoms, 40 k-points): 13 s (bands at 20 k-points) and 27 s (bands at 111 k-points) on 4 vCPUs (Intel Xeon).", "r²SCAN+SOC single point with band energies (8 atoms, 40 k-points, with a search for the band edges over many further k-points): 40 s on 16 vCPUs (Intel Xeon).", "Together these used 16 vCPU-minutes."]}}